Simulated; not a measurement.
{"material": "amorphous Ge₃₂Sb₂₇Te₄₁", "nominal_atomic_percent": {"Ge": 32.0, "Sb": 27.0, "Te": 41.0}, "how_its_cells_were_made": "A learned potential (a NEP) cooled 6 melts of about 100 atoms (starting temperature 1200 K) at 0.7 K/ps, under 0.3 GPa, and another, PET-MAD, annealed them. VASP, in r²SCAN+rVV10 without spin, then relaxed each glass's atoms and volume at 0 K. The melts were cooled under a load, which was chosen to bring six trial glasses near their measured densities. So fast a quench leaves more disorder than a real glass has, and the composition may really crystallise or unmix.", "cell": "Number 6 of 6. One cell's values scatter about the glass's.", "atoms_in_the_cell": {"Ge": 33, "Sb": 28, "Te": 42}, "structure": {"method": "A learned potential's quench, last relaxed in r²SCAN+rVV10 by our DFT code.", "cubic_cell_side_angstrom": 14.863, "positions_angstrom": {"Ge": [[3.76, 10.9, 2.74], [7.57, 10.19, 7.19], [4.21, 5.23, 13.04], [11.34, 5.25, 4.07], [11.22, 12.6, 2.43], [3.41, 0.86, 3.43], [12.48, 14.68, 2.18], [1.41, 7.25, 3.86], [0.57, 0.77, 8.94], [1.41, 1.1, 2.02], [12.74, 3.51, 2.92], [4.17, 11.72, 5.04], [8.83, 6.63, 13.52], [2.73, 8.11, 5.87], [14.57, 2.9, 9.88], [12.06, 3.32, 0.56], [2.96, 13.86, 5.0], [8.04, 11.63, 14.25], [11.75, 1.47, 7.65], [3.64, 4.37, 6.03], [3.24, 10.33, 6.85], [4.64, 2.83, 4.29], [10.58, 0.3, 11.13], [3.38, 5.89, 8.9], [9.58, 5.93, 2.34], [10.55, 9.52, 11.84], [14.84, 14.07, 2.58], [8.55, 14.81, 7.52], [9.24, 13.1, 10.66], [3.41, 2.57, 10.52], [2.84, 8.24, 0.25], [0.42, 12.15, 0.98], [0.9, 12.66, 13.38]], "Sb": [[14.07, 8.71, 14.24], [5.4, 3.75, 1.79], [1.59, 10.02, 10.56], [6.65, 12.37, 10.79], [11.34, 5.2, 9.77], [1.38, 4.3, 0.12], [13.56, 4.71, 13.76], [12.53, 9.0, 3.25], [7.49, 7.04, 9.82], [5.3, 9.01, 14.4], [8.71, 2.66, 3.82], [2.62, 1.61, 14.58], [8.19, 10.32, 3.35], [12.37, 0.83, 14.56], [0.71, 0.46, 12.73], [5.63, 14.42, 2.79], [12.29, 13.04, 6.99], [1.07, 5.15, 5.65], [0.29, 13.71, 5.25], [11.38, 9.86, 9.35], [0.58, 3.53, 2.85], [13.82, 10.49, 7.35], [1.42, 11.79, 8.23], [1.13, 1.5, 6.42], [11.85, 7.36, 12.95], [2.58, 14.86, 10.54], [1.42, 9.79, 1.98], [9.78, 12.16, 8.22]], "Te": [[6.72, 1.51, 5.53], [10.8, 11.28, 4.68], [9.97, 4.07, 5.98], [11.94, 1.34, 4.21], [7.24, 5.2, 3.55], [10.11, 7.57, 8.3], [4.63, 7.07, 11.07], [4.78, 3.47, 8.39], [3.66, 0.31, 7.14], [12.71, 11.22, 0.75], [6.26, 6.28, 14.57], [14.7, 10.51, 4.61], [5.59, 9.03, 2.41], [9.52, 4.21, 0.3], [0.98, 7.31, 7.68], [5.34, 2.91, 12.21], [13.36, 7.03, 10.58], [9.69, 8.35, 1.39], [6.71, 13.77, 13.23], [4.92, 6.62, 6.57], [12.6, 7.09, 5.37], [9.57, 1.96, 9.21], [9.65, 0.61, 13.65], [12.58, 2.94, 11.64], [7.94, 9.02, 11.83], [10.43, 12.0, 12.8], [3.19, 6.26, 2.03], [6.36, 14.58, 9.06], [8.56, 4.94, 11.39], [6.75, 12.1, 5.39], [1.55, 4.43, 10.91], [4.08, 12.79, 0.97], [14.14, 11.23, 11.73], [3.13, 11.52, 12.48], [13.1, 14.49, 9.44], [6.95, 1.46, 1.17], [5.18, 9.96, 8.54], [13.24, 3.88, 7.83], [1.44, 7.46, 13.04], [8.11, 8.28, 5.3], [8.81, 13.1, 1.56], [13.77, 6.83, 1.54]]}}, "density": {"method": "The volume that VASP's r²SCAN+rVV10 gave after the learned potential's quench.", "known_error": "It was about 4% under the measured density in 32 chalcogenide glasses and films.", "g_per_cm3": 5.65}, "thermal_conductivity": {"method": "Calculated by the harmonic theory of Allen and Feldman, in r²SCAN+rVV10 without spin, by our plane-wave PAW DFT code. That relaxed the cell's atoms again at its volume, to 0.003 eV/Å, and found its force constants by perturbation theory, at 300 eV and Γ. They were interpolated to 4×4×4 wavevectors. The long-ranged forces of the Born charges are left out in this cell, where the filled and empty levels at that k-point, which may be a defect's, lie within 0.5 eV, and the levels there are smeared by 0.05 eV. A mode's diffusivity sums its couplings to the others by the heat flux, and we gave that sum's delta function a Gaussian's standard deviation of 0.3 meV, which is four spacings of the lower half of the modes. The modes have Bose–Einstein statistics, and the structure is frozen at every temperature. Anharmonicity, the long free paths of sound waves, any electrons' heat and a film's interfaces are left out.", "known_error": "It usually reads low, and it failed its check on changes. For about 35 chalcogenide glasses and films at room temperature, it gave a median of about 0.75 of the measured value, and 0.6 to 1.15 for eight in ten. Most bulk selenides read about 0.7, as did Ge₂Sb₂Te₅, the best-measured film, while one laboratory's films and two Te-rich glasses mostly read high. It followed the changes among bulk Ge–Ga–Se glasses, but among like tellurides it did worse than assuming none. Other temperatures are unchecked, and many such glasses soften or crystallise below 600 K.", "at_300_k_w_per_m_k": 0.152, "along_x_y_and_z_at_300_k_w_per_m_k": [0.153, 0.15, 0.153], "by_temperature_w_per_m_k": {"100 K": 0.142, "150 K": 0.148, "200 K": 0.15, "250 K": 0.152, "300 K": 0.152, "400 K": 0.153, "500 K": 0.153, "600 K": 0.153}}, "run_times": ["r²SCAN+rVV10 relaxation, perturbation theory and Allen–Feldman sums in our DFT code (103 atoms): 3,211 s on 16 vCPUs (AMD EPYC)."]}